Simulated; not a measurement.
{"formula": "CaCd2ZnO4", "space_group": "P2/m", "property": "effective masses", "method": {"name": "r²SCAN without spin–orbit coupling or phonons, as the bare bands' conductivity masses, averaged over each edge's carriers at 300 K", "program": "The DFT code and BoltzTraP2 26.3.1"}, "notes": ["A carrier's mass is the harmonic mean over directions.", "The distance to the next band is the least at one k-point, among the states within 0.1 eV of the edge.", "Coordinates of k are in the reciprocal axes of the conventional cell.", "The remaining notes are on the crystal's structure and ground state.", "The gap of an oxide of Zn, Cd, In or tetravalent Sn in r²SCAN is often half the real one."], "caution": "Some of these results are doubtful; see the notes after them.", "values": {"electron_mass_mₑ": 0.25, "electron_masses_by_direction_mₑ": {"at 10° from a": 0.25, "across that direction": 0.26}, "electron_density_of_states_mass_mₑ": 0.25, "effective_density_of_conduction_states_at_300_K_per_cm3": 3.1e+18, "conduction_bottom_at": "Γ", "distance_to_the_next_conduction_band_eV": 4.28, "hole_mass_mₑ": 1.1, "hole_masses_by_direction_mₑ": {"at 13° from [10−1]": 0.91, "along b": 1.2, "at 14° from [101]": 1.2}, "hole_density_of_states_mass_mₑ": 4.9, "effective_density_of_valence_states_at_300_K_per_cm3": 2.7e+20, "valence_top_at": "near k = (0.26, 0.2, 0.24)", "distance_to_the_next_valence_band_eV": 0.07}, "structure": {"cell": {"a": 5.594, "b": 3.32, "c": 5.652, "beta": 108.84}, "sites": [["Ca", "1a", 0, 0, 0], ["Cd", "1f", 0, 0.5, 0.5], ["Cd", "1g", 0.5, 0, 0.5], ["Zn", "1e", 0.5, 0.5, 0], ["O", "2m", 0.2509, 0, 0.7484], ["O", "2n", 0.273, 0.5, 0.2233]], "relaxed_in": "r²SCAN", "starting_structure": "a calculated one from the Alexandria database"}, "ground_state": {"method": "r²SCAN", "program": "dft", "energy_above_hull_meV_per_atom": 78, "magnetic_order": "none"}, "notes_on_the_results": {"notes": ["The gap of these bands, 1.20 eV, is well under HSE06's with spin–orbit coupling, 2.07, so a light band's mass is probably too light."], "on_the_method": {"known_error": "These bands' gap is far from HSE06's, which our tests don't cover, and a light band's mass can then be off by a factor of two or more."}}, "run_times": {"this_property": ["r²SCAN single point with band energies, 3 runs (8 atoms, 96 k-points): from 6 s (bands at 1 k-point) to 16 s (bands at 155 k-points) on 4 vCPUs (Intel Xeon), summing to 34 s.", "r²SCAN single point with band energies, 3 runs (8 atoms, 96 k-points): from 6 s to 9 s (both of those: bands at 320 k-points) on 16 vCPUs (Intel Xeon), summing to 23 s.", "BoltzTraP2, band interpolation and Boltzmann transport (8 atoms, 4 bands, 670 irreducible k-points): 10 s on 4 vCPUs (AMD EPYC).", "Together these used 9.1 vCPU-minutes."]}}